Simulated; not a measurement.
{"formula": "Bi10Mo3O24", "space_group": "C2", "property": "point defect", "of": {"defect": "Bi vacancy", "site": ["Bi", "4c", 0.2397, 0.4764, 0.8126]}, "method": {"name": "HSE06 supercell at one k-point, with the atoms held where r²SCAN left them after a search in PBEsol, and corrected for its size", "program": "VASP 6.6.1, with our DFT code for the band gap and the permittivities, and pydefect 0.10.1 for the correction", "known_error": "This sort of defect wasn't checked systematically, but donors' levels deeper than 0.1 eV were 0.3 eV from measured ones on average, and anion vacancies' 0.5 eV."}, "notes": ["Each charge's spin was chosen at a k-point that splits degenerate levels, and in PBEsol unless another came close there, so a higher one may be the true one. Only the nearest neighbours are listed, so longer bonds may be left out.", "In such a compound of Bi and Mo, HSE06's gap may be too wide as well as too narrow, and the levels' depths err with it.", "The remaining notes are on the crystal's structure and ground state.", "With spin–orbit coupling a gap in r²SCAN is usually too narrow, so it needn't be nearer the real one than the gap without."], "caution": "Some of these results are doubtful; see the notes after them.", "values": {"host_band_gap_eV": 3.82, "stable_charges": [1, -3], "further_charges_may_be_stable": true, "transition_levels": [{"charges": "+1/-3", "above_valence_band_eV": 1.69, "below_conduction_band_eV": 2.13}]}, "structure": {"cell": {"a": 23.734, "b": 5.658, "c": 8.729, "beta": 95.89}, "sites": [["Bi", "4c", 0.0367, 0.0003, 0.324], ["Bi", "4c", 0.0759, 0.5, 0.5907], ["Bi", "4c", 0.1483, 0.4789, 0.2475], ["Bi", "4c", 0.1929, 0.9182, 0.5458], ["Bi", "4c", 0.2397, 0.4764, 0.8126], ["Mo", "2a", 0, 0.5169, 0], ["Mo", "4c", 0.1265, 0.9575, 0.9251], ["O", "2b", 0, 0.2047, 0.5], ["O", "2b", 0, 0.7186, 0.5], ["O", "4c", 0.0102, 0.3472, 0.8353], ["O", "4c", 0.06, 0.6987, 0.0512], ["O", "4c", 0.0757, 0.892, 0.7666], ["O", "4c", 0.1029, 0.2669, 0.405], ["O", "4c", 0.1086, 0.1364, 0.0813], ["O", "4c", 0.1084, 0.7557, 0.4247], ["O", "4c", 0.171, 0.7153, 0.9892], ["O", "4c", 0.1757, 0.1386, 0.8372], ["O", "4c", 0.1757, 0.5725, 0.6438], ["O", "4c", 0.222, 0.7493, 0.3478], ["O", "4c", 0.2231, 0.2642, 0.313]], "relaxed_in": "r²SCAN", "starting_structure": "a calculated one from the Materials Project"}, "ground_state": {"method": "r²SCAN", "program": "our DFT code", "energy_above_hull_meV_per_atom": 0, "magnetic_order": "none"}, "notes_on_the_results": {"notes": ["Charges from +1 to −3 were calculated, in a supercell of 74 atoms whose images lie 10.4 Å apart. There, at one mean-value k-point, away from Γ, VASP relaxed 42 defect structures with PBEsol, and then, with r²SCAN, the best at each charge that the defect held. A relaxation stops, often at its first step in the second functional, once it is predicted to gain under 4 meV more in the first or 8 meV in the second, and that gain is counted. One that runs out of steps may have up to 50 meV left. The size correction (after Kumagai and Oba) uses a static permittivity of 24 to 39 by axis. Of three sites it is on the one that is lowest at a charge of −3, by 0.73 and 0.77 eV in PBEsol. Its other charges were started only there, and on another site its levels may differ. Of the five sites that Bi has, only three were calculated.", "VASP then ran HSE06 on six of the defect's structures and on the perfect cell, with the atoms held. Those are the states that were stable in r²SCAN or might become so, and the hybrid hasn't tested any other charge. The valence-band top is the perfect cell's highest level, moved by r²SCAN's step from its k-point to the true top, and the gap of 3.8 eV is HSE06's by our DFT code. These values leave out spin–orbit coupling, which narrows the ground state's gap by 0.12 eV.", "As the Fermi level rises through the gap, the defect's charge goes from +1 to −3. (+1/−3) lies 1.69 eV above the valence-band top and 2.13 eV below the conduction-band bottom. It takes more than one electron at once (negative U), and there the charge 0 lies 0.14 eV higher, −1 lies 0.28 eV higher and −2 lies 0.47 eV higher.", "Counting from the valence-band top, the study from r²SCAN's energies, in the same gap, has (+1/−3) at 1.60 eV.", "At a charge of −3, its 4 nearest O (at first 2.08 to 2.46 Å away) move by up to 0.4 Å outwards. At a charge of +1, with two unpaired electrons and 97% of the atoms' spin on two O, one O atom nearby moves 1.3 Å towards the site, and then has 1 O at 1.23 Å, while one other O atom moves 1.1 Å towards the site.", "At a charge of +1, HSE06 leaves a force of 1.4 eV/Å, net of any in the perfect cell, on an atom, so that state might gain up to some tenths of an eV by relaxing.", "At a charge of +1 at least one starting structure didn't settle, or rearranged the whole cell, and is left out. At a charge of −1 or above, the vacancy's holes can bond the anions around it in many ways. So further starting structures brought those anions together, or moved one towards the empty site. The most promising new structures, if any, were also relaxed in r²SCAN, and count where it finds them clearly lower. A still lower one isn't ruled out.", "The study in r²SCAN has these doubts, which the hybrid hasn't tested. With the Fermi level at the valence-band top, Mo on Bi's site and a distant vacancy of Mo together cost 1.6 eV less, so there this vacancy may turn into such a pair.", "The remaining notes are on the crystal's structure and ground state.", "The ground state's band edges weren't searched for again with spin–orbit coupling, so its gap with that may be too wide.", "Without spin–orbit coupling, a wide gap in r²SCAN of an oxide of Bi is typically within about 10% of the measured edge of absorption."]}, "run_times": {"this_property": ["Our DFT code, r²SCAN single point (37 atoms, 25 k-points): 18 s on 16 vCPUs (AMD EPYC).", "Our DFT code, HSE06 single point with band energies (37 atoms, 15 k-points, bands at 4 k-points): 6.4 min on 16 vCPUs (AMD EPYC).", "Our DFT code, r²SCAN single point with band energies (37 atoms, 36 k-points, bands at 4 k-points): 24 s on 16 vCPUs (AMD EPYC).", "Our DFT code, r²SCAN DFPT Γ-point phonons, permittivity and Born charges with their ground state (37 atoms, 25 k-points, further k-points of its own for the field's response): 4.8 min on 16 vCPUs (AMD EPYC).", "Our DFT code, r²SCAN DFPT Γ-point phonons with their ground state (37 atoms, 80 k-points): 26 min on 16 vCPUs (AMD EPYC).", "pydefect, finite-size charge corrections, 55 runs: 2 to 8 s each on 4 vCPUs, summing to 2.5 min.", "Its runs, timed or not, include those on the perfect crystal, and the semilocal search for the defect's structures."]}}